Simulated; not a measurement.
{"formula": "HfSi", "space_group": "Pnma", "property": "relaxed structure and ground state", "method": {"name": "BEEF-vdW", "program": "VASP 6.6.1", "in_general": "The crystal is relaxed with density functional theory in VASP, a plane-wave PAW code, using BEEF-vdW, a nonlocal van der Waals functional that was trained on molecules, solids and surfaces, with spin. DFT starts from a learned potential's guess (PET-MAD or PET-OMat) where that lies near the starting structure, and from the starting structure too where the guess goes far. A few collinear magnetic orders are tried wherever a moment survives, and the relaxation keeps the starting symmetry unless such an order lowers it. All this is at 0 K, for perfectly ordered crystals, without zero-point energy, spin–orbit coupling or a Hubbard U. VASP gives the energies, forces and stresses, and our own optimiser moves the atoms and the cell, with the stress corrected for the finite cutoff."}, "values": {"volume_Å3_per_atom": 17.09, "density_g_per_cm3": 10.04, "formation_energy_eV_per_atom": -0.792, "band_gap_eV": 0.0, "magnetic_order": "none"}, "structure": {"cell": {"a": 6.894, "b": 3.782, "c": 5.243}, "sites": [["Hf", "4c", 0.1753, 0.25, 0.1256], ["Si", "4c", 0.0432, 0.25, 0.6395]], "relaxed_in": "BEEF-vdW", "starting_structure": "a measured one from the Crystallography Open Database", "before_relaxation": {"space_group": "Pnma", "cell": {"a": 6.889, "b": 3.772, "c": 5.223}, "sites": [["Hf", "4c", 0.178, 0.25, 0.124], ["Si", "4c", 0.04, 0.25, 0.63]]}}, "measured": ["Measured at an unlisted temperature: a = 6.889 Å, b = 3.772 Å and c = 5.223 Å (Russian Metallurgy, page 128, 1969; COD 1538648). The relaxed volume is 0.7% larger. In the measured cell, the relaxed fractional coordinates put every atom within 0.06 Å of its measured place."], "notes_on_the_results": {"notes": ["Relaxed HfSi: space group Pnma, 8 atoms in the primitive cell, 17.09 Å³ per atom, 10.04 g/cm³", "Neighbours: Hf has 7 Si (5 at 2.71, 1 at 2.84 and 1 at 2.89 Å) and 6 Hf (2 at 3.34 and 4 at 3.39 Å). Si has 2 Si at 2.46 Å and 7 Hf (5 at 2.71, 1 at 2.84 and 1 at 2.89 Å).", "Formation energy: −0.792 eV per atom, from hcp Hf (space group P6_3/mmc) and Si (space group Fd-3m).", "Magnetism: no moments. No lower state came from starting with parallel spins.", "Band gap (BEEF-vdW): none, as the valence and conduction bands overlap, by at least 0.56 eV. The density of states at the Fermi level, averaged over about 0.1 eV, is 0.20 per eV per atom."]}, "run_times": {"this_calculation": ["VASP, BEEF-vdW single point, 4 runs (8 atoms): from 28 s (36 k-points, spin-polarised, light settings) to 1.7 min (360 k-points) on 16 vCPUs, summing to 3.7 min.", "The learned potential PET-OMat, finite-difference Hessian to precondition DFT's relaxation, 2 runs (8 atoms): 8 s each on 4 vCPUs (Intel Xeon).", "VASP, BEEF-vdW relaxation, 2 runs (8 atoms): 1.8 min (144 k-points, 4 steps) and 2.9 min (360 k-points, 3 steps) on 16 vCPUs (AMD EPYC).", "VASP, BEEF-vdW single point with band energies (8 atoms, 320 k-points, bands at 685 k-points): 4.5 min on 16 vCPUs (AMD EPYC).", "Together these used 3.5 vCPU-hours."]}}